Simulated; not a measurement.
{"formula": "AgPb2Br5", "space_group": "C2/c", "property": "relaxed structure and formation energy", "method": {"name": "r²SCAN+rVV10", "program": "dft", "known_error": "On compounds with a large volume per atom in our tests, it missed measured formation enthalpies by 0.06 eV per atom and volumes by 1.7% on average. Its competing phases and elements may have used any of our builds. Put on one zero, their energies agreed within 0.13 meV per atom in nine of ten, but about one magnetic run in fifty ended in another state."}, "notes": ["A learned potential took the relaxation's first steps, and DFT finished it. No distortion of lower symmetry was looked for, except any that an order of spins or orbitals brings, so the crystal may be unstable against one.", "The values with spin–orbit coupling rest on a further run, with no atom moved. All the others leave it out. In our tests on four compounds of Pb, formation energies lay 0.12 eV per atom below measured enthalpies on average without the coupling, and 0.03 below with it.", "The hull is built from a list of measured and predicted phases of these elements, in the same method. Most of those were relaxed by a learned potential and then loosely by DFT, which in a few left the potential's cell as it was.", "In our tests the cohesive energies of 22 transition metals missed by 0.4 eV per atom on average, and a compound carries its elements' errors in proportion.", "Without spin–orbit coupling, which lowers free atoms of Tl, Pb, Bi and Po, the cohesive energy is too high.", "A label such as Br1 counts that element's sites, in the structure's order.", "The formation energy is relative to fcc Ag, fcc Pb and solid Br₂.", "Our list of phases has no other structure of this formula, so none was compared.", "r²SCAN+rVV10 puts Cu's and Ag's filled d levels too high, so such a compound's gap is typically 1 to 2 eV too narrow, and can close.", "With spin–orbit coupling a gap in r²SCAN+rVV10 is usually too narrow, so it needn't be nearer the real one than the gap without."], "structure": {"cell": {"a": 16.569, "b": 7.035, "c": 7.978, "beta": 96.23}, "sites": [["Ag", "4c", 0.25, 0.25, 0], ["Pb", "8f", 0.1041, 0.231, 0.566], ["Br", "4e", 0, 0.0761, 0.25], ["Br", "8f", 0.0873, 0.3811, 0.9235], ["Br", "8f", 0.2212, 0.0876, 0.3176]], "relaxed_in": "r²SCAN+rVV10", "before_relaxation": {"source": "a measured one from the Crystallography Open Database", "space_group": "C2/c", "cell": {"a": 16.697, "b": 7.053, "c": 7.982, "beta": 95.95}, "sites": [["Ag", "4c", 0.25, 0.25, 0], ["Pb", "8f", 0.1036, 0.2319, 0.5639], ["Br", "4e", 0, 0.075, 0.25], ["Br", "8f", 0.0876, 0.384, 0.9204], ["Br", "8f", 0.2206, 0.0851, 0.3189]]}}, "values": {"formation_energy_eV_per_atom": -0.9, "energy_above_hull_meV_per_atom": 0, "cohesive_energy_eV_per_atom": 3.0, "band_gap_eV": 2.31, "gap_is_direct": true, "least_direct_gap_eV": 2.31, "density_g_per_cm3": 6.62, "volume_Å3_per_atom": 28.89, "magnetic_order": "none", "formation_energy_with_spin_orbit_eV_per_atom": -0.825, "band_gap_with_spin_orbit_eV": 1.71, "least_direct_gap_with_spin_orbit_eV": 1.74, "dimensions_of_bonding": 3, "is_polar": false, "nearest_neighbours_Å": {"Ag–Br": 2.8, "Pb–Br": 2.96}, "neighbours": {"Ag": "6 Br (2 at 2.80, 2 at 2.85 and 2 at 2.87 Å) [AgBr₆ octahedron, angles 85 to 95°]", "Pb": "8 Br at 2.96 to 3.46 Å", "Br1": "4 Pb (2 at 3.09 and 2 at 3.22 Å)", "Br2": "1 Ag at 2.85 Å and 3 Pb (1 at 2.96, 1 at 3.08 and 1 at 3.35 Å)", "Br3": "2 Ag at 2.80 and 2.87 Å and 3 Pb (1 at 3.09, 1 at 3.21 and 1 at 3.46 Å)"}, "lowest_mixture_of_other_formulas": [{"formula": "PbBr2", "space_group": "Pnma", "share_of_atoms": 0.75, "formation_energy_eV_per_atom": -1.055, "structure_is_from": "the Materials Project"}, {"formula": "AgBr", "space_group": "Fm-3m", "share_of_atoms": 0.25, "formation_energy_eV_per_atom": -0.436, "structure_is_from": "the Materials Project"}], "energy_above_that_mixture_meV_per_atom": 0}, "measured": ["Measured at an unlisted temperature: a = 16.697 Å, b = 7.053 Å, c = 7.982 Å and β = 95.95° (Boese et al., Zeitschrift für Kristallographie 191, 135, 1990; COD 8103387). The relaxed volume is 1.1% smaller. In the measured cell, the relaxed fractional coordinates put every atom within 0.04 Å of its measured place.", "Measured: volume 29.22 Å³/atom (diffraction)."], "notes_on_the_results": {"notes": ["Through its 6 Br, Ag shares faces with 2 Pb, edges with 4 Pb, and corners with 4 Ag (Ag–Br–Ag 140°) and 4 Pb. Through its 8 Br, Pb shares faces with 1 Ag and 1 Pb, edges with 2 Ag and 5 Pb, and corners with 2 Ag and 5 Pb.", "The relaxed crystal is itself among the listed phases, one from the Materials Project, and the Materials Project or the COD lists a sample in its space group.", "No moments survive from a start with parallel spins.", "The band gap is direct, at the zone-boundary point k = (1, 0, 0). Here k is in the reciprocal axes of the conventional cell."]}, "run_times": {"relaxation_and_ground_state": ["r²SCAN+rVV10 single point, 2 runs (16 atoms): 9 s (30 k-points, spin-polarised) and 9 s (100 k-points) on 16 vCPUs (AMD EPYC).", "r²SCAN+rVV10 single point (16 atoms, 15 k-points): 10 s on 4 vCPUs (AMD EPYC).", "r²SCAN+rVV10 relaxation (16 atoms, 30 k-points, 7 steps): 13 s on 16 vCPUs (AMD EPYC).", "r²SCAN+rVV10 single point with band energies, 3 runs (16 atoms, 30 k-points): from 7 s (bands at 15 k-points) to 13 s (bands at 44 k-points) on 16 vCPUs (AMD EPYC), summing to 31 s.", "r²SCAN+rVV10+SOC single point with band energies, 2 runs (16 atoms, 15 k-points): 12 s (bands at 11 k-points) and 15 s (with a search for the band edges over many further k-points) on 16 vCPUs (AMD EPYC).", "Together these used 24 vCPU-minutes."]}}